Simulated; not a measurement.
{"formula": "Sb2S3", "space_group": "Pnma", "property": "a dopant's or impurity's charge states, levels and formation energy", "of": {"defect": "interstitial C"}, "series": ["Guests between the atoms in Sb2S3 (Pnma)", "C between the atoms in different crystals"], "results": {"r²SCAN+rVV10": {"method": {"name": "r²SCAN+rVV10 supercell at one k-point, searched from several starting structures in PBEsol, corrected for its size, and set against HSE06's band edges, with the energies of the states that are stable or nearly so from a larger supercell of 120 atoms at four k-points", "program": "VASP 6.6.1 for the supercells and the alignment of the band edges, and our DFT code for the host's permittivities, gap in HSE06 and competing phases, with our own scripts for the search, the relaxations and the size correction", "known_error": "As it's run here, against 10 measured levels of interstitials (all in Si or Ge), this method was 0.08 eV off on average, or 7% of the gap (18% at worst), where guessing mid-gap is 27% off. Any that it didn't find in the gap (2) count as at its edge. That passed our mark. The tests of the method as it's run here weren't blind: the calculation, and our rules for which values count, were refined after results on those cases had been seen, though nothing was fitted to them. Formation energies were checked only for 8 interstitial 3d metals in Si, and were 0.43 eV (16%) from measured ones on average, and mostly too low.", "formation_energies": "They are VASP's, all raised by 0.04 eV, which is our DFT code's difference from it on single points at a charge of +2, each with its own elements. That is because VASP's PAW files here are lighter."}, "values": {"host_band_gap_in_HSE06_eV": 1.83, "stable_charges": [4, 2, -2], "further_charges_may_be_stable": true, "transition_levels": [{"charges": "+4/+2", "above_valence_band_eV": 0.63, "below_conduction_band_eV": 1.2}, {"charges": "+2/-2", "above_valence_band_eV": 0.93, "below_conduction_band_eV": 0.9}], "formation_energy_with_fermi_level_at_valence_band_top_eV": {"+4": -0.14, "+3": 0.81, "+2": 1.12, "+1": 2.08, "0": 3.25, "-1": 4.04, "-2": 4.84}, "formation_energy_with_fermi_level_in_mid_gap_eV": 2.94, "growth_for_these_energies": {"favours_the_defect": "most", "chemical_potentials_from_elements_at_0_K_eV": {"C": 0.0}, "in_equilibrium_with": ["elemental C"]}, "capture_of_a_carrier": {"check_of_the_relaxation_energy": {"method": "r²SCAN+rVV10 in VASP, on its own structures, corrected for each cell's size", "in_the_first_supercell_at_one_k_point_eV": 0.42, "in_120_atoms_with_four_k_points_eV": 0.36, "note": "If the defect's level is nearly degenerate, those four can hide a real Jahn–Teller distortion, and that cell's value may itself be too low."}, "charge_before": 3, "captures": "hole", "zero_phonon_line_eV": 0.94, "relaxation_energy_eV": 0.42, "mean_phonon_energy_meV": 18, "huang_rhys_factor": 22.7, "classical_barrier_to_nonradiative_capture_eV": 0.17, "emission_peak_if_radiative_eV": 0.53, "emission_width_at_300_K_eV": 0.35}}, "bader_charges": {"method": "Bader's partition of r²SCAN+rVV10's density in our DFT code, on VASP's structures and spins, in units of e. They are usually much smaller than formal charges.", "by_the_cell's_charge": {"+4": {"guest": -0.58, "nearest_neighbours": [{"element": "S", "count": 3, "mean_charge": -0.12, "in_the_perfect_crystal": -0.85}]}, "+2": {"guest": -0.49, "nearest_neighbours": [{"element": "S", "count": 3, "mean_charge": -0.38, "in_the_perfect_crystal": -0.88}]}, "−2": {"guest": -1.13, "nearest_neighbours": [{"element": "S", "count": 1, "mean_charge": -0.39, "in_the_perfect_crystal": -0.88}]}}}, "second_code": {"method": "Our DFT code repeated the stable states in r²SCAN+rVV10 as single points on VASP's structures and spins, with its own PAW files and its own energies of the elements. It then searched each for a lower electronic state, with the spin free and the atoms held. The structures, the band edges, any change in a larger supercell and any hydrogen-like estimate are taken from the first calculation, so those aren't checked.", "levels_above_valence_band": {"(+4/+2)": {"VASP_eV": 0.63, "dft_eV": 0.62, "difference_as_percent_of_the_gap": -0.3}, "(+2/−2)": {"VASP_eV": 0.93, "dft_eV": 0.93, "difference_as_percent_of_the_gap": 0.1}}, "formation_energy_from_the_elements_in_mid_gap": {"VASP_eV": 2.9, "dft_eV": 2.94, "difference_as_percent": 1.4}, "search_by_charge": {"+4": "It found no state more than 0.05 eV lower.", "+2": "It found no state more than 0.05 eV lower.", "−2": "It found no state more than 0.05 eV lower."}}}, "HSE06": {"method": {"name": "HSE06 supercell at one k-point, with the atoms relaxed from where r²SCAN+rVV10 left them after a search in PBEsol, and corrected for its size, with r²SCAN+rVV10's changes of energy in a larger supercell of 120 atoms at four k-points", "program": "Our DFT code, after the semilocal runs in VASP 6.6.1, with our own scripts for the search, the relaxations and the size correction", "known_error": "As it's run here, against 9 measured levels of interstitials (all in Si or Ge), this method was 0.13 eV off on average, or 12% of the gap (28% at worst), where guessing mid-gap is 26% off. Any that it didn't find in the gap (2) count as at its edge. That missed our pass mark, since it lacked over a fifth of the levels. It gave no value for 1 more. The tests of the method as it's run here weren't blind: the calculation, and our rules for which values count, were refined after results on those cases had been seen, though nothing was fitted to them."}, "values": {"host_band_gap_eV": 1.84, "stable_charges": [4, 2, -2], "transition_levels": [{"charges": "+4/+2", "above_valence_band_eV": 0.59, "below_conduction_band_eV": 1.25}, {"charges": "+2/-2", "above_valence_band_eV": 0.96, "below_conduction_band_eV": 0.87}]}}, "DD-RSH-CAM": {"method": {"name": "DD-RSH-CAM supercell at one k-point, with the atoms relaxed from where r²SCAN+rVV10 left them after a search in PBEsol, and corrected for its size, with r²SCAN+rVV10's changes of energy in a larger supercell of 120 atoms at four k-points", "program": "Our DFT code, after the semilocal runs in VASP 6.6.1, with our own scripts for the search, the relaxations and the size correction", "known_error": "As it's run here, against 9 measured levels of interstitials (all in Si or Ge), this method was 0.23 eV off on average, or 20% of the gap (54% at worst), and mostly too high, where guessing mid-gap is 26% off. Any that it didn't find in the gap (2) count as at its edge. That missed our pass mark, since it lacked over a fifth of the levels. It gave no value for 1 more. The tests of the method as it's run here weren't blind: the calculation, and our rules for which values count, were refined after results on those cases had been seen, though nothing was fitted to them."}, "values": {"host_band_gap_eV": 1.81, "stable_charges": [4, 2, -2], "further_charges_may_be_stable": true, "transition_levels": [{"charges": "+4/+2", "above_valence_band_eV": 0.61, "below_conduction_band_eV": 1.2}, {"charges": "+2/-2", "above_valence_band_eV": 0.97, "below_conduction_band_eV": 0.84}]}}}, "agreement": "The functionals r²SCAN+rVV10, HSE06 and DD-RSH-CAM agree that this defect can turn positive (a donor level) or negative (an acceptor level), and that it is stable at a charge of +4, +2 and −2. A level counts here however deep it is, and needn't dope the crystal. Further charges may be stable in r²SCAN+rVV10 and DD-RSH-CAM. Of the levels that can be compared, (+2/−2) differs most: r²SCAN+rVV10, HSE06 and DD-RSH-CAM put it 51%, 52% and 54% of the way up their gaps, and differ by 3% of the gap. These results aren't independent: the hybrids start from r²SCAN+rVV10's structures and spins, or from each other's, and try no other charge, and r²SCAN+rVV10 takes HSE06's band edges.", "formation_energy_from_the_elements_in_mid_gap": {"about": "The guest comes from its element at 0 K, and any atom that it replaces returns to its own, so no compound limits their chemical potentials. The Fermi level is in the middle of HSE06's gap, and each method has its own lowest charge there. The elements have r²SCAN's structures and magnetic orders in each method, but for weak moments and moves worth under 0.05 eV, and any change that r²SCAN found in a larger supercell is added in each. Unless it's noted otherwise, the r²SCAN and rev-vdW-DF2 values are VASP's, shifted by our DFT code's difference from it on single points in r²SCAN. The HSE06 value comes from the same code and supercells as its levels, with no dispersion forces. The rev-vdW-DF2 value comes from single points in VASP on r²SCAN's structures and spins, at each charge within 0.5 eV of the lowest in r²SCAN. HSE06's and rev-vdW-DF2's formation energies haven't been checked against measurements.", "r²SCAN+rVV10": {"program": "VASP, shifted towards our DFT code", "charge": 2, "energy_eV": 2.94}, "HSE06": {"program": "our DFT code", "charge": 2, "energy_eV": 2.96, "by_charge_with_fermi_level_at_valence_band_top_eV": {"+4": -0.06, "+2": 1.13, "−2": 4.99}}, "rev-vdW-DF2": {"program": "VASP, shifted towards our DFT code", "charge": 2, "energy_eV": 2.84}, "agreement": {"on_the_sign": "they agree", "spread_eV": 0.12, "spread_as_percent_of_the_mean_size": 4}}, "explaining_quantities": {"about": "These are for the first supercell, and the charges that came out stable, except those whose energy is only an estimate. Each functional relaxes from the last one's structure, and stops once it's predicted to gain under 8 meV more (16 in r²SCAN, after its first step), so distances may be a few hundredths of an Å off its own minimum, or still the last one's. One k-point can split bonds that should be equal, by as much as 6% for a soft centre in a narrow gap, and so a splitting of that size doesn't show a real distortion. A guest's move off its site may be false too. Orbitals are Kohn–Sham ones at the supercell's one k-point, which misses the band edges, and count from that functional's own valence-band top with no correction for the cell's charge, so they aren't transition levels. The nearest atoms needn't all be bonded.", "host_band_edges_on_r²SCAN+rVV10's_structure_with_the_mean_potentials_aligned": {"r²SCAN+rVV10": {"valence_band_top_eV": 0.0, "conduction_band_bottom_eV": 1.45}, "HSE06": {"valence_band_top_eV": -0.23, "conduction_band_bottom_eV": 1.6}}, "host_static_permittivity_in_r²SCAN_principal_values": [11.1, 76.5, 126.2], "r²SCAN+rVV10": {"moments_and_shares": "within VASP's atomic spheres", "by_charge": {"+4": {"nearest_atoms_Å": {"S": [1.68, 1.7, 1.74, 3.08]}, "largest_move_of_a_host_atom_Å": 0.75, "the_cell's_moment_μB": 0, "highest_filled_orbital": {"eV": -0.09, "percent_on_the_guest": 0}, "lowest_empty_orbital": {"eV": 1.12, "percent_on_the_guest": 11}}, "+2": {"nearest_atoms_Å": {"S": [1.8, 1.84, 1.85], "Sb": [2.28]}, "largest_move_of_a_host_atom_Å": 1.28, "the_cell's_moment_μB": 0, "highest_filled_orbital": {"eV": -0.09, "percent_on_the_guest": 1}, "lowest_empty_orbital": {"eV": 1.57, "percent_on_the_guest": 1}}, "-2": {"nearest_atoms_Å": {"S": [1.74], "Sb": [2.18, 2.27, 2.27]}, "largest_move_of_a_host_atom_Å": 1.05, "the_cell's_moment_μB": 0, "highest_filled_orbital": {"eV": 0.45, "percent_on_the_guest": 10}, "lowest_empty_orbital": {"eV": 1.78, "percent_on_the_guest": 0}}}}, "HSE06": {"moments_and_shares": "Hirshfeld's and Voronoi's, in our DFT code", "by_charge": {"+4": {"nearest_atoms_Å": {"S": [1.68, 1.71, 1.72], "Sb": [3.09]}, "largest_move_of_a_host_atom_Å": 0.78, "the_cell's_moment_μB": 0, "highest_filled_orbital": {"eV": -0.13, "percent_on_the_guest": 0}, "lowest_empty_orbital": {"eV": 1.6, "percent_on_the_guest": 8}}, "+2": {"nearest_atoms_Å": {"S": [1.79, 1.83, 1.84], "Sb": [2.26]}, "largest_move_of_a_host_atom_Å": 1.28, "the_cell's_moment_μB": 0, "highest_filled_orbital": {"eV": -0.12, "percent_on_the_guest": 2}, "lowest_empty_orbital": {"eV": 1.99, "percent_on_the_guest": 1}}, "-2": {"nearest_atoms_Å": {"S": [1.74], "Sb": [2.16, 2.24, 2.24]}, "largest_move_of_a_host_atom_Å": 1.06, "the_cell's_moment_μB": 0, "highest_filled_orbital": {"eV": 0.43, "percent_on_the_guest": 11}, "lowest_empty_orbital": {"eV": 2.19, "percent_on_the_guest": 0}}}}, "DD-RSH-CAM": {"moments_and_shares": "Hirshfeld's and Voronoi's, in our DFT code", "by_charge": {"+4": {"nearest_atoms_Å": {"S": [1.68, 1.71, 1.73, 3.08]}, "largest_move_of_a_host_atom_Å": 0.78, "the_cell's_moment_μB": 0, "highest_filled_orbital": {"eV": -0.14, "percent_on_the_guest": 0}, "lowest_empty_orbital": {"eV": 1.61, "percent_on_the_guest": 8}}, "+2": {"nearest_atoms_Å": {"S": [1.79, 1.83, 1.84], "Sb": [2.26]}, "largest_move_of_a_host_atom_Å": 1.28, "the_cell's_moment_μB": 0, "highest_filled_orbital": {"eV": -0.13, "percent_on_the_guest": 2}, "lowest_empty_orbital": {"eV": 1.97, "percent_on_the_guest": 1}}, "-2": {"nearest_atoms_Å": {"S": [1.74], "Sb": [2.17, 2.25, 2.25]}, "largest_move_of_a_host_atom_Å": 1.05, "the_cell's_moment_μB": 0, "highest_filled_orbital": {"eV": 0.42, "percent_on_the_guest": 11}, "lowest_empty_orbital": {"eV": 2.18, "percent_on_the_guest": 0}}}}}, "structure": {"host": {"relaxed_in": "r²SCAN+rVV10", "relaxed_by": "our DFT code", "cell": {"a": 11.467, "b": 3.841, "c": 11.223}, "sites": [["Sb", "4c", 0.029, 0.25, 0.1735], ["Sb", "4c", 0.3524, 0.25, 0.9652], ["S", "4c", 0.0497, 0.25, 0.6223], ["S", "4c", 0.2047, 0.25, 0.3092], ["S", "4c", 0.3759, 0.25, 0.561]], "starting_structure": "a calculated one from the Materials Project"}, "defect_in_r²SCAN+rVV10": {"supercell_vectors_Å": [[0.0, 0.0, -11.223], [0.0, -11.467, 0.0], [-11.522, 0.0, 0.0]], "the_16_nearest_atoms_from_the_guest_by_charge_Å": {"+4": [["S", 0.51, 1.59, -0.24], ["S", -1.12, -0.42, 1.21], ["S", 0.47, -1.28, -1.08], ["S", 2.55, -0.59, 1.61], ["Sb", -1.42, -2.78, 0.04], ["Sb", -1.49, 1.07, -2.65], ["Sb", 2.47, 0.99, -2.48], ["S", -3.26, -1.56, -1.21], ["Sb", 0.73, -1.29, 3.53], ["Sb", -1.37, 3.09, 1.81], ["Sb", 2.68, -2.73, 0.37], ["S", -3.34, 2.21, -0.64], ["S", 0.6, -3.47, 2.35], ["S", 0.52, 0.42, -4.26], ["Sb", 2.46, 3.07, 1.83], ["S", -1.42, 1.46, 4.24]], "+2": [["S", 0.0, 1.24, -1.3], ["S", 1.52, 0.14, 1.02], ["S", -1.53, 0.14, 1.03], ["Sb", -0.01, -2.08, -0.95], ["Sb", 1.88, 2.61, 0.31], ["Sb", -1.93, 2.58, 0.29], ["S", -2.01, -1.63, -2.38], ["S", 2.0, -1.63, -2.4], ["S", 0.0, 3.16, 2.1], ["Sb", 0.02, 1.13, 3.67], ["Sb", 3.83, -0.96, -0.51], ["Sb", -3.86, -0.95, -0.49], ["S", -1.93, -3.55, 0.76], ["S", 1.95, -3.54, 0.76], ["Sb", 1.88, 0.54, -3.79], ["Sb", -1.92, 0.54, -3.79]], "-2": [["S", -0.03, 0.48, -1.68], ["Sb", 0.0, -2.12, 0.53], ["Sb", 1.74, 1.06, 1.0], ["Sb", -1.72, 1.07, 1.03], ["S", 1.99, -1.07, 2.27], ["S", -1.99, -1.06, 2.28], ["S", 0.0, 1.87, 2.9], ["S", 1.79, -2.76, -1.34], ["S", -1.81, -2.75, -1.33], ["Sb", 1.9, -0.82, -2.97], ["Sb", -1.96, -0.82, -2.95], ["S", 0.0, 3.79, -0.03], ["S", 3.76, 0.08, -0.66], ["S", -3.77, 0.08, -0.66], ["Sb", 0.01, -0.16, 4.39], ["Sb", 3.83, -2.16, 0.3]]}}}, "notes": {"on all the methods": ["Charges from +4 to −2 were calculated, in a supercell of 60 atoms whose images lie 11.2 Å apart. There, at one mean-value k-point, away from Γ, VASP relaxed 266 defect structures with PBEsol, and then, with r²SCAN+rVV10, the best at each charge that the defect held. A relaxation stops, often at its first step in the second functional, once it is predicted to gain under 4 meV more in the first or 8 meV in the second (16 after its first step), and that gain is counted. One that runs out of steps may have up to 50 meV left. The size correction (after Kumagai and Oba) uses a static permittivity of 11 to 126 by axis. Of the structures in PBEsol, 168 began from random places, at charges of +4, +3, +2, +1, 0, −1 and −2, and 15 of these came to no usable end. An earlier best structure at each such charge was also relaxed further in PBEsol, towards a tolerance of 0.2 meV. Where PBEsol left other forms near the best there, the lowest few were relaxed in r²SCAN+rVV10 too. Last, 13 in PBEsol began from the best structure of a nearby charge, which led to a lower state at a charge of 0. That stage, with its finds carried to nearby charges, lowered the first supercell's own state by 0.16 eV at 0. Since the first supercell's size can decide between close structures, two more of them, at a charge of +4, were relaxed in r²SCAN+rVV10 in a larger one too. No clearly lower state came of that.", "Only its likeliest places and some random ones were calculated, so a lower one may have been missed.", "A guest that takes a host atom's site, and leaves that atom between the others, can count as this defect too, but the search often misses such forms. The values aren't compared with those of the two as separate defects, which may cost less.", "Only the nearest neighbours are listed, so longer bonds may be left out.", "Every value leaves out spin–orbit coupling, which in r²SCAN+rVV10 narrows the host's gap by 0.06 eV (4%).", "The host was relaxed with its symmetry kept. On a coarser k-mesh that both codes took, VASP's gap with the supercell's PAW files differs from our DFT code's in HSE06 by −0.042 eV (−2.3%), and in DD-RSH-CAM by −0.082 eV (−4.5%). The conduction-band bottom is set by our DFT code's gap, so depths below it from VASP's cells would change by as much against VASP's own.", "DD-RSH-CAM's share of exact exchange comes from the electronic permittivity in r²SCAN, and wasn't made self-consistent. Fitted to the screening in the random-phase approximation on r²SCAN's bands, its inverse range is 1.24 Å⁻¹.", "The search can still miss a lower structure. In 91 settled defects of a random sample, twelve further random starting structures at each charge that they held lowered the least energy at some Fermi level by over 0.1 eV in 11, in r²SCAN's first supercell. The median of those falls was 0.4 eV (17% of the gap), and the largest 1.9 eV. Counting unstable charges too, 27 of 424 states fell by over 0.1 eV. This record's search had one more round than was tested there, and how often that still misses a structure wasn't measured.", "At a charge of 0, the search's last stage replaced its earlier state, for a gain of under 0.5 eV. That earlier state could still be the lower in a larger supercell or a hybrid.", "To scale any error here, 0.1 eV is 5.5% of this crystal's gap in HSE06. The tests and other runs of ours that the methods' notes cite mostly used earlier builds of the programs."], "on r²SCAN+rVV10": ["Aligned by the mean electrostatic potential, HSE06's valence-band top lies 0.23 eV below r²SCAN+rVV10's, and its conduction-band bottom 0.15 eV above r²SCAN+rVV10's, whose gap is 1.45 eV with the supercell's settings. Unless it is said below, a deep level stays put while those edges move, so its depth changes by that edge's shift.", "With r²SCAN+rVV10, VASP also relaxed the states that are stable or nearly so in a larger supercell, of 120 atoms whose images lie 16.0 Å apart, and corrected them likewise. That changed their energies by +0.36 eV at +4, +0.17 eV at +3, −0.01 eV at +2, −0.08 eV at +1, +0.01 eV at 0, +0.01 eV at −1 and +0.03 eV at −2. In that cell they and the perfect crystal were last relaxed with four k-points in place of one, which by itself changed their energies by up to 0.01 eV. The results include those changes, while the structures and the relaxation that follows a capture are the first cell's. Any other charge takes the change of the nearest one that was repeated. Counting from the valence-band top, the first cell alone gave (+4/+2) at 0.82 eV; (+2/−2) at 0.92 eV. A still larger cell might move (+4/+2) by up to as much again, either way.", "The level (+4/+2) takes more than one electron at once (negative U), and there the charge +3 lies 0.32 eV higher. The level (+2/−2) takes more than one electron at once (negative U), and there the charge +1 lies 0.04 eV higher, 0 lies 0.27 eV higher and −1 lies 0.13 eV higher.", "At a charge of +2, it has 3 S at 1.80 to 1.85 Å, and one Sb atom has moved 1.3 Å away from it. At a charge of +4, it has 3 S at 1.68 to 1.74 Å, and one S atom has moved 0.7 Å towards it. At a charge of −2, it has 1 S at 1.74 Å, and one S atom has moved 1.1 Å away from it.", "At a charge of +3 the defect can capture a hole from the valence-band top, which frees 0.94 eV. The atoms then move, by 4.1 amu^½ Å in mass-weighted distance, and give 0.42 eV to phonons, so the emission peaks at 0.53 eV. Of that relaxation, 0.15 eV is the correction for the cell's size, mostly for the ions' polarisation beyond it. The motion and its forces are only those within the cell. By the forces that set off that motion, the phonons' mean energy is 18 meV, and so the Huang–Rhys factor is 23. That makes the band 0.21 eV wide at half its height in the cold, and 0.35 eV at 300 K. The two states' parabolas cross 0.17 eV up, which is the classical barrier to capture without light. Any error in HSE06's gap passes into these energies. This capture is at the level (+4/+3), 0.94 eV above the valence-band top and 0.88 eV below the conduction-band bottom. That isn't among the levels above, since the state at a charge of +3 misses being stable by 0.32 eV where it comes nearest. In that state, with one unpaired electron and 48% of the atoms' spin on one Sb, it has 3 S at 1.69 to 1.74 Å, and one S atom has moved 0.7 Å towards it. Stiff modes rule the phonons' mean energy, so the Huang–Rhys factor is a lower bound. In our tests of an earlier version of this method in GaN, emission peaks were 0.15 to 0.9 eV too low, or 4 to 26% of its gap.", "With the Fermi level less than 0.03 eV above the valence-band top its energy is below zero, so it would form until it had pushed the Fermi level back.", "The chemical potentials rest on energies at 0 K in r²SCAN+rVV10, by our DFT code, of the elements, the host and any competing phases, each relaxed within its symmetry and searched for lower magnetic states in small cells. Those phases were picked from lists of known and predicted crystals by earlier calculations and learned potentials' estimates, so one may have been missed. Unmeasured cells that seem to be only the host with a little of the guest weren't counted."], "on HSE06": ["Our DFT code then relaxed the perfect cell and eight of the defect's structures in HSE06, on the same lattice but without dispersion forces. The perfect cell's atoms moved by up to 0.03 Å, which gained 0.14 eV, and the defect's structures were given the same moves beforehand. The valence-band top and the gap of 1.84 eV are HSE06's by our DFT code for the crystal's own cell, whose atoms were relaxed likewise, but on a k-mesh and with its symmetry kept. That widened the gap by 0.01 eV.", "At each structure's end our DFT code searched for a lower electronic state, with the net spin free. The atoms were held in that search, so it can miss a state that is lower only once they have moved. For the states that count it found none more than 0.03 eV lower.", "With r²SCAN+rVV10, VASP also relaxed the states that are stable or nearly so in a larger supercell, of 120 atoms whose images lie 16.0 Å apart, and corrected them likewise. That changed their energies by +0.36 eV at +4, +0.17 eV at +3, −0.01 eV at +2, −0.08 eV at +1, +0.01 eV at 0, +0.01 eV at −1 and +0.03 eV at −2. In that cell they and the perfect crystal were last relaxed with four k-points in place of one, which by itself changed their energies by up to 0.01 eV. HSE06 wasn't run in that cell, and its energies at those charges are given the same changes. A still larger cell might move a level by up to as much again, either way. Any other charge takes the change of the nearest one that was repeated.", "As the Fermi level rises through the gap, the defect's charge goes from +4 to +2, then −2. (+4/+2) lies 0.59 eV above the valence-band top and 1.25 eV below the conduction-band bottom. It takes more than one electron at once (negative U), and there the charge +3 lies 0.37 eV higher. (+2/−2) lies 0.96 eV above the valence-band top and 0.87 eV below the conduction-band bottom. It takes more than one electron at once (negative U), and there the charge +1 lies 0.11 eV higher, 0 lies 0.43 eV higher and −1 lies 0.26 eV higher.", "Counting from the valence-band top, the study from r²SCAN+rVV10's energies, in HSE06's gap of 1.83 eV on r²SCAN's structure, has (+4/+2) at 0.63 eV; (+2/−2) at 0.93 eV.", "At a charge of +2, it has 3 S at 1.79 to 1.84 Å, and one Sb atom has moved 1.3 Å away from it. At a charge of +4, it has 3 S at 1.68 to 1.72 Å, and one S atom has moved 0.8 Å towards it. At a charge of −2, it has 1 S at 1.74 Å, and one S atom has moved 1.1 Å away from it.", "The defect's own relaxation in HSE06 gained 0.07 eV at +4, 0.09 eV at +3, 0.02 eV at +2, 0.04 eV at +1, 0.04 eV at 0, 0.02 eV at −1 and 0.04 eV at −2.", "The following capture's numbers are only for information, and aren't settled, since one of its two states isn't counted as stable. At a charge of +3 the defect can capture a hole from the valence-band top, which frees 0.96 eV. The atoms then move, by 5.0 amu^½ Å in mass-weighted distance, and give 0.50 eV to phonons, so the emission peaks at 0.46 eV. Of that relaxation, 0.13 eV is the correction for the cell's size, mostly for the ions' polarisation beyond it. The motion and its forces are only those within the cell. By the forces that set off that motion, the phonons' mean energy is 20 meV, and so the Huang–Rhys factor is 25. That makes the band 0.23 eV wide at half its height in the cold, and 0.39 eV at 300 K. The two states' parabolas cross 0.11 eV up, which is the classical barrier to capture without light. Any error in HSE06's gap passes into these energies. This capture is at the level (+4/+3), 0.96 eV above the valence-band top and 0.87 eV below the conduction-band bottom. That isn't among the levels above, since the state at a charge of +3 misses being stable by 0.37 eV where it comes nearest. In that state, with one unpaired electron and 52% of the atoms' spin on one Sb, it has 3 S at 1.68 to 1.73 Å, and one S atom has moved 0.8 Å towards it."], "on DD-RSH-CAM": ["Our DFT code then relaxed the perfect cell and eight of the defect's structures in DD-RSH-CAM, on the same lattice but without dispersion forces. The perfect cell's atoms moved by up to 0.03 Å, which gained 0.10 eV, and the defect's structures were given the same moves beforehand. The valence-band top and the gap of 1.81 eV are DD-RSH-CAM's by our DFT code for the crystal's own cell, whose atoms were relaxed likewise, but on a k-mesh and with its symmetry kept. That widened the gap by 0.01 eV. DD-RSH-CAM's share of exact exchange falls from 100% at short range to 9% at long range, which is the inverse of the crystal's electronic permittivity, and is half way between at 0.4 Å.", "At each structure's end our DFT code searched for a lower electronic state, with the net spin free. The atoms were held in that search, so it can miss a state that is lower only once they have moved. For the states that count it found none more than 0.03 eV lower.", "With r²SCAN+rVV10, VASP also relaxed the states that are stable or nearly so in a larger supercell, of 120 atoms whose images lie 16.0 Å apart, and corrected them likewise. That changed their energies by +0.36 eV at +4, +0.17 eV at +3, −0.01 eV at +2, −0.08 eV at +1, +0.01 eV at 0, +0.01 eV at −1 and +0.03 eV at −2. In that cell they and the perfect crystal were last relaxed with four k-points in place of one, which by itself changed their energies by up to 0.01 eV. DD-RSH-CAM wasn't run in that cell, and its energies at those charges are given the same changes. A still larger cell might move a level by up to as much again, either way. Any other charge takes the change of the nearest one that was repeated.", "As the Fermi level rises through the gap, the defect's charge goes from +4 to +2, then −2. (+4/+2) lies 0.61 eV above the valence-band top and 1.20 eV below the conduction-band bottom. It takes more than one electron at once (negative U), and there the charge +3 lies 0.36 eV higher. (+2/−2) lies 0.97 eV above the valence-band top and 0.84 eV below the conduction-band bottom. It takes more than one electron at once (negative U), and there the charge +1 lies 0.09 eV higher, 0 lies 0.40 eV higher and −1 lies 0.23 eV higher.", "Counting from the valence-band top, the study from r²SCAN+rVV10's energies, in HSE06's gap of 1.8 eV, has (+4/+2) at 0.63 eV; (+2/−2) at 0.93 eV. That puts (+4/+2) 1.20 eV and (+2/−2) 0.90 eV below HSE06's conduction-band bottom.", "At a charge of +2, it has 3 S at 1.79 to 1.84 Å, and one Sb atom has moved 1.3 Å away from it. At a charge of +4, it has 3 S at 1.68 to 1.73 Å, and one S atom has moved 0.8 Å towards it. At a charge of −2, it has 1 S at 1.74 Å, and one S atom has moved 1.1 Å away from it.", "The defect's own relaxation in DD-RSH-CAM gained 0.05 eV at +4, 0.07 eV at +3, 0.02 eV at +2, 0.03 eV at +1, 0.03 eV at 0, 0.02 eV at −1 and 0.03 eV at −2.", "The following capture's numbers are only for information, and aren't settled, since one of its two states isn't counted as stable. At a charge of +3 the defect can capture a hole from the valence-band top, which frees 0.97 eV. The atoms then move, by 4.8 amu^½ Å in mass-weighted distance, and give 0.47 eV to phonons, so the emission peaks at 0.50 eV. Of that relaxation, 0.14 eV is the correction for the cell's size, mostly for the ions' polarisation beyond it. The motion and its forces are only those within the cell. By the forces that set off that motion, the phonons' mean energy is 20 meV, and so the Huang–Rhys factor is 24. That makes the band 0.23 eV wide at half its height in the cold, and 0.37 eV at 300 K. The two states' parabolas cross 0.13 eV up, which is the classical barrier to capture without light. Any error in DD-RSH-CAM's gap passes into these energies. This capture is at the level (+4/+3), 0.97 eV above the valence-band top and 0.84 eV below the conduction-band bottom. That isn't among the levels above, since the state at a charge of +3 misses being stable by 0.36 eV where it comes nearest. In that state, with one unpaired electron and 49% of the atoms' spin on one Sb, it has 3 S at 1.68 to 1.72 Å, and one S atom has moved 0.7 Å towards it."]}, "run_times": ["HSE06 single point, with a search for lower states, in our DFT code, 2 runs (60 to 61 atoms): 91 to 825 s each on 8 vCPUs (AMD EPYC, Intel Xeon).", "HSE06 relaxation, with a search for lower states, in our DFT code, 9 runs (60 to 61 atoms): 371 to 2,204 s each on 8 vCPUs (AMD EPYC, Intel Xeon).", "HSE06 band edges of the host in our DFT code, 2 runs (20 atoms): 37 to 92 s each on 16 vCPUs (AMD EPYC, Intel Xeon).", "HSE06 relaxation of the host's own cell in our DFT code (20 atoms): 162 s on 8 vCPUs (Intel Xeon).", "DD-RSH-CAM single point, with a search for lower states, in our DFT code, 2 runs (60 to 61 atoms): 202 to 1,195 s each on 8 vCPUs (AMD EPYC, Intel Xeon).", "DD-RSH-CAM relaxation, with a search for lower states, in our DFT code, 9 runs (60 to 61 atoms): 614 to 2,886 s each on 8 vCPUs (AMD EPYC, Intel Xeon).", "DD-RSH-CAM band edges of the host in our DFT code, 2 runs (20 atoms): 164 to 165 s each on 16 vCPUs (Intel Xeon).", "DD-RSH-CAM relaxation of the host's own cell in our DFT code (20 atoms): 129 s on 8 vCPUs (AMD EPYC).", "HSE06 single point of a reference in our DFT code (4 atoms): 16 s on 8 vCPUs (AMD EPYC).", "r²SCAN+rVV10 single point, with a search for lower states, in our DFT code, 4 runs (60 to 61 atoms): 45 to 155 s each on 8 vCPUs (AMD EPYC, Intel Xeon).", "r²SCAN+rVV10 single point of a reference in our DFT code (4 atoms): 4 s on 8 vCPUs (AMD EPYC)."]}